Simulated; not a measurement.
{"material": "amorphous La₃₇Sc₂₄Ti₂₃Zr₁₆ oxide", "nominal_atomic_percent": {"La": 13.73, "O": 62.89, "Sc": 8.91, "Ti": 8.53, "Zr": 5.94}, "how_its_cells_were_made": "The learned potential PET-MAD-S 1.6 cooled 6 melts of about 99 atoms (starting temperature 3500 to 4300 K) at 77 to 95 K/ps, with its pressure corrected to DFT's, to 45% of their starting temperature, and then to 300 K in a few ps. VASP, in r²SCAN+rVV10 without spin, then relaxed each glass's atoms and volume at 0 K. Springs kept the hot anions from pairing. So fast a quench leaves more disorder than a real glass has, and the composition may really crystallise or unmix.", "cell": "Number 2 of 6. One cell's values scatter about the glass's.", "atoms_in_the_cell": {"La": 14, "O": 63, "Sc": 8, "Ti": 9, "Zr": 6}, "structure": {"method": "A learned potential's quench, last relaxed in r²SCAN+rVV10 by our DFT code.", "cubic_cell_side_angstrom": 11.099, "positions_angstrom": {"La": [[2.58, 10.28, 2.78], [9.29, 4.48, 7.87], [5.69, 5.41, 1.91], [6.24, 1.97, 3.0], [2.74, 4.98, 7.92], [5.84, 7.45, 7.7], [0.23, 7.54, 10.05], [2.61, 9.56, 7.65], [3.16, 2.83, 0.82], [0.11, 1.5, 2.93], [5.52, 10.22, 5.39], [8.3, 7.08, 4.83], [9.44, 4.53, 1.27], [3.0, 3.57, 4.37]], "O": [[7.71, 0.57, 10.39], [1.02, 4.46, 2.83], [7.17, 9.52, 0.85], [2.97, 0.9, 10.54], [0.66, 10.96, 6.97], [9.93, 1.84, 7.39], [8.71, 10.75, 7.73], [3.72, 7.24, 8.81], [4.28, 8.44, 3.53], [9.66, 3.46, 3.43], [5.2, 3.99, 10.86], [11.09, 6.41, 0.98], [9.27, 6.99, 8.79], [1.16, 7.97, 2.73], [10.6, 9.26, 8.49], [0.98, 6.7, 7.91], [7.52, 3.61, 9.42], [10.22, 5.48, 5.78], [0.63, 2.97, 5.04], [2.02, 9.28, 10.05], [4.47, 5.76, 5.91], [5.49, 7.6, 0.77], [9.97, 6.29, 3.26], [7.32, 0.54, 4.55], [10.24, 4.22, 10.14], [3.84, 0.14, 6.75], [5.18, 2.71, 5.31], [2.86, 2.82, 6.83], [2.44, 1.76, 2.78], [9.67, 0.14, 5.0], [5.05, 10.96, 3.16], [0.57, 3.82, 7.94], [7.42, 8.69, 6.51], [2.68, 6.75, 0.33], [5.39, 1.31, 9.29], [10.05, 8.1, 6.2], [0.83, 1.42, 8.97], [5.17, 4.1, 7.87], [4.59, 3.52, 2.58], [3.44, 5.9, 3.21], [7.88, 6.22, 1.15], [6.48, 0.7, 7.04], [7.14, 9.09, 3.65], [1.76, 5.72, 5.44], [7.42, 3.21, 1.36], [9.82, 9.01, 3.61], [9.56, 8.5, 0.6], [1.58, 8.31, 5.63], [8.86, 0.35, 2.25], [4.96, 9.76, 9.38], [7.83, 3.19, 6.24], [10.28, 11.05, 10.19], [1.17, 10.96, 4.3], [6.73, 5.28, 4.06], [5.29, 1.28, 0.81], [0.67, 10.72, 1.5], [4.24, 8.45, 6.26], [0.67, 2.25, 0.43], [4.1, 9.85, 0.82], [6.47, 6.35, 9.72], [7.58, 8.88, 9.22], [2.17, 4.07, 10.07], [7.36, 5.83, 6.79]], "Sc": [[1.81, 6.2, 2.01], [6.75, 2.25, 10.8], [0.96, 2.1, 6.91], [0.02, 9.81, 5.31], [8.94, 10.52, 0.45], [6.84, 10.81, 8.82], [4.68, 1.88, 7.25], [1.06, 0.23, 10.81]], "Ti": [[10.5, 7.75, 2.25], [10.45, 0.16, 8.34], [10.88, 4.45, 4.26], [9.0, 8.57, 7.87], [8.55, 10.44, 3.7], [4.56, 0.17, 10.6], [6.05, 4.6, 9.41], [0.61, 3.18, 9.83], [0.46, 6.84, 6.23]], "Zr": [[3.35, 7.13, 4.88], [8.3, 1.23, 6.28], [5.64, 9.26, 2.17], [6.21, 4.45, 5.81], [3.74, 8.15, 10.59], [7.5, 7.72, 10.99]]}}, "density": {"method": "The volume that VASP's r²SCAN+rVV10 gave after the learned potential's quench.", "known_error": "It was 4% from the measured density (root mean square) in 45 oxide glasses and dense films.", "g_per_cm3": 5.21}, "thermal_conductivity": {"method": "Calculated by the harmonic theory of Allen and Feldman, in r²SCAN+rVV10 without spin, by our plane-wave PAW DFT code. That relaxed the cell's atoms again at its volume, to 0.003 eV/Å, and found its force constants by perturbation theory, at 500 eV and Γ. They were interpolated to 4×4×4 wavevectors, with the long-ranged forces of the Born charges. A mode's diffusivity sums its couplings to the others by the heat flux, and we gave that sum's delta function a Gaussian's standard deviation of 1.1 meV, which is four spacings of the lower half of the modes. The modes have Bose–Einstein statistics, and the structure is frozen at every temperature. Anharmonicity, the long free paths of sound waves, any electrons' heat and a film's interfaces are left out.", "known_error": "It usually reads low, and it failed its check on films. For about 55 bulk oxide glasses at room temperature, it gave a median 0.8 of the measured value, and 0.65 to 1.1 for eight in ten. About a quarter of those were measured as diffusivities, which we multiplied by our own heat capacities. For 19 oxide and nitride films the median was 0.8 too, but that range was 0.5 to 1.6, and it predicted the changes between one laboratory's films no better than assuming none. In–Zn and In–Ga–Zn oxides read 0.45 to 0.75, and no oxide of Hf or Zr could be checked. Other temperatures are nearly unchecked, and the cold values can be much lower still, as Si₃N₄'s was at 100 K.", "at_300_k_w_per_m_k": 0.86, "along_x_y_and_z_at_300_k_w_per_m_k": [0.888, 0.786, 0.907], "by_temperature_w_per_m_k": {"100 K": 0.417, "150 K": 0.588, "200 K": 0.713, "250 K": 0.8, "300 K": 0.86, "400 K": 0.935, "500 K": 0.975, "600 K": 0.999}}, "dielectric_response": {"method": "Perturbation theory in r²SCAN+rVV10 by our DFT code, on a shifted 2×2×2 mesh, with the ions' part from the harmonic modes at Γ. One soft mode can dominate that part in a cell.", "known_error": "These weren't themselves checked against measurements. In 356 oxide cells both constants were a median 2% above those of a method in VASP, whose static constant erred by about 25% against measured oxides. That one was 1.6 to 1.8 times too high for five of nine films with much La or Zr, and only 0.4 to 0.6 of the four highest measured constants, those of Nb₂O₅, SrTa₂O₆, LaLuO₃ and a bismuth borate.", "electronic_dielectric_constant": 4.46, "static_dielectric_constant": 23.4, "mean_born_charges_e": {"La": 4.22, "O": -2.53, "Sc": 3.8, "Ti": 4.36, "Zr": 5.09}}, "run_times": ["r²SCAN+rVV10 relaxation, perturbation theory with a field and Allen–Feldman sums in our DFT code (100 atoms): 665 s on 16 vCPUs (AMD EPYC)."]}